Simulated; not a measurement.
{"material": "Ir(111) on InTaO₄(−111) (wolframite structure)", "family": "metal films on oxides and halides", "design": {"metal": "Ir(111)", "substrate": "InTaO4(-111)"}, "interface": "Ir(111) on InTaO₄(−111) (wolframite structure)", "metal_structure": "fcc", "model": "A clean film on a clean face, at 0 K. It is strained to a common cell with at least six of its atoms to a layer, and never to a smaller one or a multiple of that, even where the two lattices match, so it usually meets the face at many different sites. The work of adhesion is the work to part them, or twice the metal's surface energy if that is less. The contact angle follows from it by the Young–Dupré equation.", "method": "r²SCAN+rVV10 with PAW at 450 eV, in the DFT code. The learned potential PET-MAD searched for the face's reconstruction and the film's placing, and DFT relaxed the lowest that it found, with the ceramic's lower half held and the film's outer layers rigid. There is no dipole correction. Each material's crystal and surface energy, and an insulator's band edges, were calculated once beforehand, and aren't among this design's timed runs.", "check_against_measurements": {"summary": "The work of adhesion was compared with published wetting, mostly read at second hand (Harding 1970, Ogino 1973, Li 1992, Gladkikh 2015, and others). Nearly all is of liquid drops, whose works were divided by 0.78, the median ratio of the liquids' measured tensions to the calculated surface energies. On 46 pairs, changes were 0.73 J/m² off, against 0.84 for predicting none, but changes of substrate alone were no better than predicting none, and Fe, Co and Ni on silica came out about 1 J/m² too low. So the least change is supported only for a change of metal. A single contact angle, fitted to all pairs, does better, at 0.60. Pairs that reacted in the laboratory were left out, though some are allowed here, such as Ti on MgO. The angle was not scored, and the height and the barrier are unchecked. Three pairs that were found later, on Y₂O₃ and BaTiO₃, were missed by 0.4 to 0.6 J/m², and leave those figures nearly as they are. Only 16 of the listed crystals were compared, so the rest are unchecked, as are films of Sb, Bi and compounds.", "properties": {"work of adhesion": {"bar": "missed, with an error in a change of 0.73 J/m² where at most 0.45 was allowed, and 73% of signs right where 80% were needed", "least_change_taken_as_resolved": "0.8 J/m²"}}, "failed": {"a work of adhesion's change between two substrates": "an error in a change of 0.68 J/m², against a bar of 0.45 and 0.60 for predicting no change"}}, "warnings": ["There is no Hubbard U, and no spin unless the metal is a magnet, so electrons that pass to the oxide's cations are poorly described."], "work_of_adhesion_J_per_m2": 1.38, "work_to_part_J_per_m2": 1.38, "work_to_part_before_sides_relax_J_per_m2": 2.28, "work_to_part_by_PET_MAD_J_per_m2": 0.84, "given_back_as_sides_relax_J_per_m2": {"film": 0.08, "ceramic": 0.82}, "contact_angle_degrees": 122, "metal_surface_energy_J_per_m2": 2.91, "ceramic_surface_energy_mean_of_both_faces_J_per_m2": 1.31, "first_layer_above_highest_ceramic_atom_angstrom": 1.92, "first_layer_to_nearest_ceramic_atom": {"Ir–O": {"least_angstrom": 1.99, "mean_angstrom": 2.69, "film_atoms": 15, "film_atoms_near_the_least": 6, "near_means_within_angstrom": 0.35}, "Ir–Ta": {"least_angstrom": 2.84, "mean_angstrom": 3.62, "film_atoms": 15, "film_atoms_near_the_least": 3, "near_means_within_angstrom": 0.35}, "Ir–In": {"least_angstrom": 2.76, "mean_angstrom": 3.47, "film_atoms": 15, "film_atoms_near_the_least": 4, "near_means_within_angstrom": 0.35}}, "in_the_top_angstrom_of_a_cell_of_the_bare_face": "5 O, 1 In and 1 Ta", "area_angstrom2": 94.8, "film_principal_strains": [0.0447, -0.0494], "angle_as_laid_between_film_shortest_in_plane_bond_and_face_shortest_repeat_degrees": 0.0, "k_mesh": [3, 2, 1], "electron_barrier_with_HSE06_edges_eV": 2.53, "ceramic_HSE06_gap_on_its_mesh_eV": 5.46, "barrier_range_over_the_middle_atoms_eV": 0.84, "barrier_definition": "The bulk's HSE06 conduction edge, lined up on the electrostatic potential at the slab's middle atoms, less the slab's r²SCAN+rVV10 Fermi level. The range is the span of those atoms' line-ups. That span is between single sites of a thin, relaxed slab, and isn't the mean's error. In 173 test designs the innermost atoms alone moved the mean by at most about 0.25 eV.", "bulk_HSE06_and_r2SCAN_edges_seconds_on_16_CPUs": 35, "crystals": ["InTaO₄ is indexed in P2/c, with a = 4.831 Å, b = 5.777 Å, c = 5.155 Å, β = 91.3°, as DFT relaxed it. It started from the Crystallography Open Database's entry 4329321, which PET-MAD relaxed first."], "structure_relaxed_by_PET_MAD": {"cell_angstrom": [[-3.724, 6.789, 0.0], [-10.245, -6.789, 0.0], [0.0, 0.0, 27.744]], "elements": ["O", "O", "O", "O", "O", "O", "Ta", "Ta", "In", "In", "O", "O", "O", "O", "In", "In", "Ta", "Ta", "O", "O", "O", "O", "O", "O", "O", "O", "O", "O", "O", "O", "Ta", "Ta", "In", "In", "O", "O", "O", "O", "In", "In", "Ta", "Ta", "O", "O", "O", "O", "O", "O", "O", "O", "O", "O", "O", "O", "Ta", "Ta", "In", "In", "O", "O", "O", "O", "In", "In", "Ta", "Ta", "O", "O", "O", "O", "O", "O", "Ir", "Ir", "Ir", "Ir", "Ir", "Ir", "Ir", "Ir", "Ir", "Ir", "Ir", "Ir", "Ir", "Ir", "Ir", "Ir", "Ir", "Ir", "Ir", "Ir", "Ir", "Ir", "Ir", "Ir", "Ir", "Ir", "Ir", "Ir", "Ir", "Ir", "Ir", "Ir", "Ir", "Ir", "Ir", "Ir", "Ir", "Ir", "Ir", "Ir", "Ir", "Ir", "Ir", "Ir", "Ir", "Ir", "Ir", "Ir", "Ir", "Ir", "Ir", "Ir", "Ir", "Ir", "Ir", "Ir", "Ir", "Ir", "Ir", "Ir"], "positions_angstrom": [[-7.762, -0.587, 5.5], [-4.501, 6.202, 5.5], [-12.046, -0.513, 5.596], [-5.062, -0.513, 5.596], [-2.686, 1.535, 5.775], [-9.67, 1.535, 5.775], [-3.041, 5.149, 6.405], [-6.302, -1.64, 6.405], [-4.674, 1.454, 6.328], [-11.658, 1.454, 6.328], [-10.02, -4.792, 6.345], [-6.759, 1.997, 6.345], [-4.482, 3.676, 6.33], [-7.743, -3.113, 6.33], [-9.75, -2.668, 6.86], [-6.489, 4.12, 6.86], [-1.288, 0.797, 6.675], [-8.272, 0.797, 6.675], [-11.865, -2.718, 7.223], [-4.88, -2.718, 7.223], [-9.578, -0.674, 7.552], [-2.593, -0.674, 7.552], [-3.514, 6.26, 7.814], [-6.774, -0.529, 7.814], [-4.451, 1.274, 8.457], [-11.436, 1.274, 8.457], [-1.658, 1.378, 8.598], [-8.643, 1.378, 8.598], [-9.551, -3.354, 8.888], [-6.291, 3.434, 8.888], [-10.009, -0.038, 9.385], [-3.024, -0.038, 9.385], [-11.639, -3.452, 9.397], [-8.378, 3.337, 9.397], [-3.477, 3.83, 9.545], [-6.738, -2.958, 9.545], [-11.418, -1.26, 9.686], [-4.433, -1.26, 9.686], [-13.538, -0.807, 9.889], [-6.591, -0.794, 9.88], [-4.878, 2.593, 9.854], [-8.125, -4.181, 9.83], [-8.655, -0.862, 10.382], [-1.647, -0.836, 10.432], [-6.322, 1.208, 10.56], [-9.551, -5.627, 10.599], [-3.54, 1.291, 10.841], [-10.503, 1.303, 10.783], [-11.348, -3.61, 11.489], [-8.228, 3.196, 11.476], [-5.358, 3.236, 11.717], [-8.572, -3.573, 11.643], [-3.043, 5.276, 12.047], [-6.359, -1.414, 11.954], [-9.966, -5.008, 12.38], [-6.844, 1.819, 12.33], [-8.382, -1.708, 12.782], [-5.15, 5.179, 12.674], [-10.474, -1.057, 12.698], [-3.55, -1.094, 12.648], [-1.182, 0.64, 12.816], [-8.239, 0.617, 12.658], [-3.397, 1.044, 12.966], [-10.276, 1.117, 12.872], [-11.841, -2.382, 12.879], [-5.008, -2.324, 12.873], [-5.613, 1.006, 13.5], [-12.338, 0.979, 13.44], [-2.677, 2.967, 13.646], [-6.41, -3.626, 13.57], [-10.126, -3.52, 13.663], [-7.355, 3.154, 13.702], [-9.271, 0.759, 15.649], [-10.432, 3.083, 15.612], [-12.1, 0.817, 15.556], [-13.584, -1.426, 15.649], [-11.717, 5.361, 15.55], [-13.345, 3.109, 15.646], [-14.835, 0.8, 15.695], [-16.296, -1.43, 15.616], [-7.603, 3.073, 15.695], [-14.56, 5.369, 15.642], [-16.147, 3.057, 15.65], [-17.588, 0.79, 15.718], [-8.906, 5.311, 15.606], [-18.826, 3.091, 15.747], [-10.043, 7.582, 15.593], [-7.762, 1.54, 17.8], [-9.037, 3.8, 17.825], [-10.598, 1.551, 17.782], [-12.134, -0.678, 17.829], [-10.29, 6.069, 17.845], [-11.828, 3.812, 17.775], [-13.372, 1.578, 17.821], [-14.952, -0.713, 17.886], [-16.496, -2.977, 17.872], [-13.052, 6.078, 17.882], [-14.653, 3.825, 17.83], [-16.176, 1.557, 17.869], [-17.74, -0.731, 17.883], [-17.407, 3.831, 17.886], [-18.971, 1.537, 17.889], [-6.38, 2.278, 20.03], [-7.622, 4.541, 20.03], [-9.174, 2.278, 20.03], [-10.727, 0.015, 20.03], [-8.863, 6.804, 20.03], [-10.416, 4.541, 20.03], [-11.968, 2.278, 20.03], [-13.521, 0.015, 20.03], [-15.073, -2.248, 20.03], [-11.657, 6.804, 20.03], [-13.209, 4.541, 20.03], [-14.762, 2.278, 20.03], [-16.314, 0.015, 20.03], [-16.003, 4.541, 20.03], [-17.556, 2.278, 20.03], [-9.278, 0.769, 22.244], [-10.519, 3.032, 22.244], [-12.072, 0.769, 22.244], [-13.624, -1.494, 22.244], [-11.761, 5.295, 22.244], [-13.313, 3.032, 22.244], [-14.866, 0.769, 22.244], [-16.418, -1.494, 22.244], [-7.726, 3.032, 22.244], [-14.554, 5.295, 22.244], [-16.107, 3.032, 22.244], [-17.66, 0.769, 22.244], [-8.967, 5.295, 22.244], [-18.901, 3.032, 22.244], [-10.208, 7.558, 22.244]]}, "structure_relaxed_by_DFT": {"cell_angstrom": [[-3.724, 6.789, 0.0], [-10.245, -6.789, 0.0], [0.0, 0.0, 27.744]], "elements": ["O", "O", "O", "O", "O", "O", "Ta", "Ta", "In", "In", "O", "O", "O", "O", "In", "In", "Ta", "Ta", "O", "O", "O", "O", "O", "O", "O", "O", "O", "O", "O", "O", "Ta", "Ta", "In", "In", "O", "O", "O", "O", "In", "In", "Ta", "Ta", "O", "O", "O", "O", "O", "O", "O", "O", "O", "O", "O", "O", "Ta", "Ta", "In", "In", "O", "O", "O", "O", "In", "In", "Ta", "Ta", "O", "O", "O", "O", "O", "O", "Ir", "Ir", "Ir", "Ir", "Ir", "Ir", "Ir", "Ir", "Ir", "Ir", "Ir", "Ir", "Ir", "Ir", "Ir", "Ir", "Ir", "Ir", "Ir", "Ir", "Ir", "Ir", "Ir", "Ir", "Ir", "Ir", "Ir", "Ir", "Ir", "Ir", "Ir", "Ir", "Ir", "Ir", "Ir", "Ir", "Ir", "Ir", "Ir", "Ir", "Ir", "Ir", "Ir", "Ir", "Ir", "Ir", "Ir", "Ir", "Ir", "Ir", "Ir", "Ir", "Ir", "Ir", "Ir", "Ir", "Ir", "Ir", "Ir", "Ir"], "positions_angstrom": [[-7.762, -0.587, 5.5], [-4.501, 6.202, 5.5], [-12.046, -0.513, 5.596], [-5.062, -0.513, 5.596], [-2.686, 1.535, 5.775], [-9.67, 1.535, 5.775], [-3.041, 5.149, 6.405], [-6.302, -1.64, 6.405], [-4.674, 1.454, 6.328], [-11.658, 1.454, 6.328], [-10.02, -4.792, 6.345], [-6.759, 1.997, 6.345], [-4.482, 3.676, 6.33], [-7.743, -3.113, 6.33], [-9.75, -2.668, 6.86], [-6.489, 4.12, 6.86], [-1.288, 0.797, 6.675], [-8.272, 0.797, 6.675], [-11.865, -2.718, 7.223], [-4.88, -2.718, 7.223], [-9.578, -0.674, 7.552], [-2.593, -0.674, 7.552], [-3.514, 6.26, 7.814], [-6.774, -0.529, 7.814], [-4.451, 1.274, 8.457], [-11.436, 1.274, 8.457], [-1.658, 1.378, 8.598], [-8.643, 1.378, 8.598], [-9.551, -3.354, 8.888], [-6.291, 3.434, 8.888], [-10.009, -0.038, 9.385], [-3.024, -0.038, 9.385], [-11.639, -3.452, 9.397], [-8.378, 3.337, 9.397], [-3.477, 3.83, 9.545], [-6.738, -2.958, 9.545], [-11.418, -1.26, 9.686], [-4.433, -1.26, 9.686], [-13.548, -0.809, 9.903], [-6.586, -0.8, 9.893], [-4.881, 2.597, 9.86], [-8.128, -4.179, 9.836], [-8.659, -0.878, 10.366], [-1.65, -0.822, 10.43], [-6.317, 1.204, 10.541], [-9.544, -5.626, 10.606], [-3.534, 1.296, 10.828], [-10.498, 1.302, 10.773], [-11.342, -3.638, 11.473], [-8.228, 3.18, 11.468], [-5.361, 3.24, 11.706], [-8.573, -3.565, 11.642], [-3.053, 5.276, 12.04], [-6.359, -1.425, 11.957], [-9.949, -5.017, 12.392], [-6.848, 1.818, 12.308], [-8.366, -1.705, 12.779], [-5.142, 5.163, 12.747], [-10.459, -1.064, 12.725], [-3.547, -1.099, 12.607], [-1.159, 0.641, 12.889], [-8.223, 0.588, 12.61], [-3.398, 1.035, 12.957], [-10.244, 1.103, 12.859], [-11.839, -2.389, 12.832], [-4.995, -2.322, 12.879], [-5.619, 1.02, 13.483], [-12.298, 0.975, 13.432], [-2.657, 2.975, 13.611], [-6.424, -3.649, 13.518], [-10.119, -3.519, 13.637], [-7.394, 3.121, 13.685], [-9.255, 0.77, 15.624], [-10.409, 3.09, 15.56], [-12.082, 0.824, 15.536], [-13.573, -1.422, 15.598], [-11.708, 5.362, 15.538], [-13.323, 3.114, 15.609], [-14.85, 0.791, 15.626], [-16.296, -1.444, 15.57], [-7.608, 3.072, 15.66], [-14.511, 5.392, 15.614], [-16.146, 3.051, 15.618], [-17.57, 0.793, 15.696], [-8.894, 5.316, 15.587], [-18.83, 3.072, 15.692], [-10.038, 7.578, 15.559], [-7.775, 1.534, 17.758], [-9.045, 3.794, 17.774], [-10.618, 1.541, 17.734], [-12.154, -0.707, 17.759], [-10.293, 6.06, 17.777], [-11.83, 3.806, 17.726], [-13.394, 1.562, 17.757], [-14.942, -0.716, 17.822], [-16.497, -2.99, 17.822], [-13.068, 6.071, 17.821], [-14.651, 3.822, 17.781], [-16.168, 1.553, 17.812], [-17.73, -0.747, 17.817], [-17.416, 3.816, 17.829], [-18.982, 1.529, 17.813], [-6.392, 2.265, 19.979], [-7.633, 4.528, 19.979], [-9.185, 2.265, 19.979], [-10.738, 0.002, 19.979], [-8.874, 6.791, 19.979], [-10.426, 4.528, 19.979], [-11.979, 2.265, 19.979], [-13.532, 0.002, 19.979], [-15.084, -2.26, 19.979], [-11.668, 6.791, 19.979], [-13.22, 4.528, 19.979], [-14.773, 2.265, 19.979], [-16.325, 0.002, 19.979], [-16.014, 4.528, 19.979], [-17.567, 2.265, 19.979], [-9.289, 0.757, 22.193], [-10.53, 3.02, 22.193], [-12.083, 0.757, 22.193], [-13.635, -1.506, 22.193], [-11.772, 5.282, 22.193], [-13.324, 3.02, 22.193], [-14.877, 0.757, 22.193], [-16.429, -1.506, 22.193], [-7.737, 3.02, 22.193], [-14.565, 5.282, 22.193], [-16.118, 3.02, 22.193], [-17.67, 0.757, 22.193], [-8.978, 5.282, 22.193], [-18.912, 3.02, 22.193], [-10.219, 7.545, 22.193]]}, "run_times": ["search of a film's placings with PET-MAD (132 atoms): 85 s on 16 vCPUs (AMD EPYC).", "r²SCAN+rVV10 relaxation of a slab, 5 runs (60 to 132 atoms): 26 to 572 s each on 16 vCPUs (AMD EPYC).", "r²SCAN+rVV10 levels of a slab (132 atoms): 92 s on 16 vCPUs (AMD EPYC)."]}